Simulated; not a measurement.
{"material": "amorphous SiO₂/largely crystalline HfO₂ with an oxide layer of 75% Pb and 25% Ta", "family": "dipole layers between amorphous silica and largely crystalline hafnia", "design": {"dopant": "Pb", "codopant": "Ta", "share": 25}, "added_cations_1e14_per_cm2": {"Pb": 5.44, "Ta": 1.81}, "method": "Learned potentials made this structure. NEP89 quenched the two films, and PET-MAD relaxed them, and then, with every mass set to 25 u, melted the middle of the stack at 5000 K, held it at 3200 K for 4.5 ps, cooled it to 1400 K in 9 ps and then to 100 K, and relaxed it. r²SCAN at 500 eV (PAW, Γ point, dipole correction) then relaxed it for up to 12 steps, towards 0.12 eV/Å. Atoms tagged 0 stayed where the potentials put them, and those tagged 2 moved as one body. The undoped stacks' and crystalline oxides' values were calculated beforehand in the DFT code, with the same PAW files. A threshold shift is the vacuum step of a blank, which is the same stack with a layer of HfO₂, less this stack's.", "check_against_measurements": "This method missed its check: for six elements, differences between mean shifts were 0.32 V off, where 0.25 was allowed and predicting no change gives 0.44. That supports a large change's direction, and not its size. The other quantities are unchecked. No measured shift was compared for Pb.", "limits": "There is no silicon channel, gate metal or fixed charge, and the layer was put at the interface by hand. The potentials have no explicit long-range electrostatics. PET-MAD's energies favour large dipoles more than r²SCAN's do, so it probably exaggerates differences between layers. The slab's free faces can set its gap. The melt's height is fixed by an assumed volume for each oxide, which the added thickness mostly repeats.", "note": "This is one small glass. Its step scatters from glass to glass by 0.6 to 1.2 V, depending on the layer, so only the mean of many is a prediction. A state's shares are as the DFT code divides it among the atoms, and another division would give other shares.", "zero_of_the_shifts": "The blank only adds HfO₂ to HfO₂, which should shift nothing, yet its vacuum step lies 0.26 ± 0.05 V from that of the stack with no layer, for an unknown cause. So the zero of these shifts is unsure by about that much, and those from the blank were mostly more negative than the measured ones.", "threshold_shift_of_all_cells_V": {"mean": -0.718, "standard_error": 0.073, "cells": 128, "mean_from_the_stack_with_no_layer": -0.453}, "r2SCAN": {"vacuum_step_hafnia_less_silica_eV": -1.363, "slab_gap_eV": 3.202, "highest_filled_state_shares": {"O": 0.92, "Si": 0.03, "Hf": 0.0, "Pb": 0.05, "Ta": 0.0}, "lowest_empty_state_shares": {"O": 0.36, "Si": 0.0, "Hf": 0.06, "Pb": 0.56, "Ta": 0.01}, "threshold_shift_V": -0.428, "largest_force_left_eV_per_angstrom": 0.119, "dopants": {"Pb": {"effective_coordination_number": 3.3, "oxygen_bond_angstrom": 2.317, "share_of_its_oxygens_on_Si": 0.29, "share_of_its_oxygens_on_Hf": 0.53}, "Ta": {"effective_coordination_number": 5.06, "oxygen_bond_angstrom": 1.95, "share_of_its_oxygens_on_Si": 0.2, "share_of_its_oxygens_on_Hf": 0.5}}, "Si_O_Si_bridges": 44, "oxygens_on_one_Si": 8, "O_O_bonds": 0}, "structure_from_the_learned_potentials": {"cell_angstrom": [10.5, 10.5, 30.0], "elements": "O O Si O Si O Si O O O O Si O Si O O Si O O O O O O Si O O O O Si O O O Si Si Si O O Si O O Si O Si O O Si Si O O Si O Si Si O Si Si O O O O O O O O O O O Si O O Si Si Hf O O Hf O Hf Hf O O O O O O Hf O Hf O O O O O Hf Hf O Hf Hf O O Hf Hf O O Hf Hf Hf O O Hf O Hf O O O O O O Hf Hf O O O Hf O Hf O O O O O O O O O O O O Hf O O O Hf Hf Pb Pb O O Pb Pb O O O O O O O Ta Ta Pb O Pb O", "tags": "1110001100010010101011111100111101111010010011000101000010111001101101012222221122122222112122221221112112112121112222121212112111211111211211211111111111111111111", "positions_angstrom": [[5.794, 4.566, 10.653], [3.331, 6.035, 9.873], [9.538, 6.768, 10.245], [10.055, 2.446, 9.225], [4.059, 4.326, 6.275], [10.076, 6.903, 8.067], [4.152, 7.182, 10.714], [9.135, 2.092, 12.606], [9.13, 8.247, 6.188], [6.52, 6.773, 8.03], [8.006, 0.011, 6.121], [3.68, 9.902, 11.763], [5.602, 4.932, 6.209], [1.937, 6.441, 5.967], [0.616, 7.408, 10.019], [5.473, 0.71, 6.858], [8.126, 7.054, 12.881], [7.048, 4.171, 8.262], [7.503, 8.536, 12.669], [9.766, 10.467, 7.973], [8.847, 0.484, 10.474], [5.102, 9.515, 12.384], [3.218, 8.501, 10.984], [3.818, 1.832, 9.579], [5.35, 2.317, 9.276], [9.392, 6.874, 11.879], [3.003, 5.303, 5.429], [2.064, 6.485, 7.593], [8.096, 1.508, 11.531], [8.569, 6.856, 14.428], [1.217, 4.533, 9.057], [5.504, 7.839, 10.053], [3.913, 1.186, 6.702], [6.526, 9.782, 13.053], [6.458, 3.453, 9.647], [2.665, 10.168, 12.987], [0.663, 2.879, 13.919], [9.46, 9.825, 6.483], [7.547, 2.742, 10.629], [7.665, 1.368, 8.315], [1.809, 9.397, 6.225], [8.233, 7.681, 9.787], [6.841, 5.403, 7.207], [6.835, 9.361, 8.234], [6.438, 9.932, 14.645], [10.447, 3.929, 9.868], [6.793, 7.977, 9.089], [0.389, 10.054, 5.7], [3.007, 0.001, 5.992], [5.254, 3.788, 14.91], [3.948, 2.685, 5.983], [2.83, 4.614, 9.207], [1.074, 7.456, 8.428], [0.328, 6.162, 5.662], [9.141, 1.09, 8.99], [9.542, 6.713, 6.54], [7.085, 5.816, 12.6], [3.537, 4.511, 7.756], [3.77, 0.638, 10.683], [7.02, 0.656, 12.343], [9.372, 5.179, 9.837], [3.166, 1.264, 8.147], [1.465, 8.93, 7.788], [0.305, 3.804, 11.428], [4.597, 6.407, 12.067], [2.218, 7.992, 5.463], [6.056, 5.031, 15.557], [5.647, 5.172, 12.17], [8.254, 5.712, 6.427], [3.139, 3.241, 10.048], [6.946, 0.243, 7.364], [0.273, 2.512, 12.421], [9.922, 8.794, 24.133], [2.918, 2.297, 22.564], [8.167, 4.701, 24.56], [8.171, 0.886, 23.045], [9.916, 2.299, 22.562], [4.669, 0.886, 23.048], [5.964, 0.653, 16.174], [8.036, 8.952, 20.386], [2.919, 7.544, 22.548], [1.17, 9.938, 24.565], [6.081, 2.403, 15.148], [8.173, 9.943, 24.566], [9.92, 5.017, 22.745], [6.421, 8.795, 24.137], [6.419, 10.271, 22.756], [1.172, 6.132, 23.028], [3.704, 0.747, 15.683], [8.288, 1.454, 20.8], [4.667, 9.942, 24.571], [9.852, 3.919, 19.189], [9.925, 7.545, 22.545], [2.921, 3.55, 24.146], [6.42, 3.553, 24.141], [8.168, 2.257, 24.517], [2.875, 2.406, 20.402], [9.918, 3.551, 24.144], [9.922, 10.271, 22.75], [7.718, 0.365, 17.138], [4.494, 10.398, 18.983], [6.247, 2.286, 20.453], [4.672, 2.255, 24.521], [1.206, 1.116, 20.931], [6.416, 7.656, 20.466], [1.17, 0.886, 23.044], [10.147, 2.365, 20.459], [6.41, 0.57, 19.421], [1.17, 7.496, 24.504], [9.874, 7.835, 20.374], [1.17, 4.695, 24.561], [8.293, 5.294, 18.947], [2.517, 3.574, 18.431], [7.065, 3.764, 19.387], [6.42, 5.018, 22.74], [8.173, 7.502, 24.499], [6.415, 2.297, 22.561], [2.922, 5.015, 22.747], [2.972, 7.663, 20.354], [8.171, 6.135, 23.026], [2.734, 6.283, 18.888], [4.672, 4.699, 24.562], [8.223, 6.33, 20.864], [2.92, 8.793, 24.136], [1.15, 8.846, 20.392], [1.141, 5.099, 19.36], [1.166, 2.252, 24.518], [4.698, 6.403, 20.861], [2.977, 8.94, 18.689], [5.248, 9.538, 17.317], [6.422, 7.548, 22.547], [2.962, 8.464, 15.049], [1.313, 3.676, 20.777], [1.351, 9.715, 16.77], [4.822, 8.876, 20.338], [10.104, 6.445, 18.953], [4.674, 7.502, 24.499], [1.2, 6.371, 20.946], [8.347, 0.059, 18.997], [2.92, 10.27, 22.752], [4.466, 1.068, 20.889], [6.741, 6.743, 18.727], [4.671, 6.134, 23.027], [1.127, 10.065, 18.692], [4.844, 4.957, 18.683], [0.48, 9.766, 12.134], [1.472, 1.809, 16.359], [0.936, 1.298, 11.628], [9.97, 1.671, 15.318], [8.191, 4.61, 15.027], [10.117, 1.096, 18.869], [3.805, 3.616, 15.708], [4.574, 3.51, 20.384], [4.854, 1.757, 17.718], [5.157, 4.085, 13.274], [8.516, 5.596, 16.988], [2.702, 1.028, 18.778], [2.212, 10.134, 15.105], [3.102, 2.354, 16.959], [4.01, 7.683, 16.793], [0.434, 10.354, 14.354], [8.275, 7.788, 16.512], [9.765, 9.07, 18.617]]}, "structure_after_r2SCAN": {"cell_angstrom": [10.5, 10.5, 30.0], "elements": "O O Si O Si O Si O O O O Si O Si O O Si O O O O O O Si O O O O Si O O O Si Si Si O O Si O O Si O Si O O Si Si O O Si O Si Si O Si Si O O O O O O O O O O O Si O O Si Si Hf O O Hf O Hf Hf O O O O O O Hf O Hf O O O O O Hf Hf O Hf Hf O O Hf Hf O O Hf Hf Hf O O Hf O Hf O O O O O O Hf Hf O O O Hf O Hf O O O O O O O O O O O O Hf O O O Hf Hf Pb Pb O O Pb Pb O O O O O O O Ta Ta Pb O Pb O", "tags": "1110001100010010101011111100111101111010010011000101000010111001101101012222221122122222112122221221112112112121112222121212112111211111211211211111111111111111111", "positions_angstrom": [[5.836, 4.605, 10.607], [3.344, 6.019, 9.887], [9.57, 6.768, 10.176], [10.055, 2.446, 9.225], [4.059, 4.326, 6.275], [10.076, 6.903, 8.067], [4.174, 7.151, 10.738], [9.202, 2.078, 12.604], [9.13, 8.247, 6.188], [6.52, 6.773, 8.03], [8.006, 0.011, 6.121], [3.786, 9.889, 11.735], [5.602, 4.932, 6.209], [1.937, 6.441, 5.967], [0.649, 7.415, 10.002], [5.473, 0.71, 6.858], [8.233, 7.143, 12.76], [7.048, 4.171, 8.262], [7.667, 8.626, 12.455], [9.766, 10.467, 7.973], [8.869, 0.494, 10.474], [5.2, 9.476, 12.363], [3.259, 8.48, 11.026], [3.846, 1.826, 9.568], [5.374, 2.326, 9.276], [9.507, 6.873, 11.809], [3.003, 5.303, 5.429], [2.064, 6.485, 7.593], [8.146, 1.546, 11.517], [8.703, 6.962, 14.296], [1.236, 4.517, 9.043], [5.516, 7.818, 10.063], [3.913, 1.186, 6.702], [6.655, 9.799, 12.938], [6.484, 3.46, 9.639], [2.81, 10.253, 12.964], [0.8, 2.918, 13.85], [9.46, 9.825, 6.483], [7.599, 2.784, 10.621], [7.665, 1.368, 8.315], [1.809, 9.397, 6.225], [8.246, 7.676, 9.759], [6.841, 5.403, 7.207], [6.835, 9.361, 8.234], [6.733, 9.862, 14.531], [10.456, 3.928, 9.848], [6.793, 7.977, 9.089], [0.389, 10.054, 5.7], [3.007, 0.001, 5.992], [5.774, 3.753, 14.826], [3.948, 2.685, 5.983], [2.845, 4.601, 9.213], [1.074, 7.456, 8.428], [0.328, 6.162, 5.662], [9.141, 1.09, 8.99], [9.542, 6.713, 6.54], [7.172, 5.941, 12.472], [3.537, 4.511, 7.756], [3.857, 0.602, 10.638], [7.008, 0.73, 12.274], [9.384, 5.174, 9.794], [3.166, 1.264, 8.147], [1.465, 8.93, 7.788], [0.316, 3.801, 11.406], [4.628, 6.362, 12.086], [2.218, 7.992, 5.463], [6.601, 4.988, 15.434], [5.77, 5.204, 12.123], [8.254, 5.712, 6.427], [3.156, 3.224, 10.05], [6.946, 0.243, 7.364], [0.33, 2.505, 12.392], [10.552, 8.654, 23.928], [3.549, 2.157, 22.359], [8.798, 4.561, 24.354], [8.801, 0.747, 22.839], [10.547, 2.159, 22.356], [5.3, 0.747, 22.842], [6.542, 0.615, 16.063], [8.62, 8.833, 20.207], [3.549, 7.405, 22.343], [1.8, 9.799, 24.36], [6.604, 2.36, 15.012], [8.804, 9.803, 24.36], [10.551, 4.878, 22.54], [7.051, 8.656, 23.932], [7.049, 10.132, 22.55], [1.802, 5.993, 22.822], [4.216, 0.691, 15.605], [8.907, 1.338, 20.609], [5.297, 9.802, 24.365], [10.48, 3.822, 18.993], [10.556, 7.405, 22.34], [3.551, 3.41, 23.941], [7.05, 3.414, 23.936], [8.798, 2.117, 24.312], [3.511, 2.342, 20.222], [10.549, 3.411, 23.938], [10.552, 10.132, 22.544], [8.325, 0.259, 16.955], [5.097, 10.298, 18.827], [6.87, 2.184, 20.239], [5.302, 2.115, 24.316], [1.81, 0.962, 20.679], [7.041, 7.529, 20.269], [1.801, 0.746, 22.838], [10.754, 2.276, 20.257], [7.026, 0.451, 19.245], [1.8, 7.357, 24.298], [10.483, 7.702, 20.193], [1.801, 4.555, 24.356], [8.932, 5.174, 18.694], [3.119, 3.502, 18.297], [7.709, 3.64, 19.161], [7.05, 4.878, 22.534], [8.803, 7.363, 24.294], [7.046, 2.158, 22.356], [3.552, 4.875, 22.542], [3.597, 7.546, 20.168], [8.801, 5.996, 22.82], [3.35, 6.202, 18.681], [5.302, 4.56, 24.356], [8.845, 6.194, 20.648], [3.55, 8.654, 23.93], [1.774, 8.697, 20.322], [1.76, 4.996, 19.166], [1.796, 2.112, 24.313], [5.328, 6.269, 20.656], [3.552, 8.886, 18.575], [5.834, 9.46, 17.158], [7.052, 7.408, 22.342], [3.277, 8.533, 14.955], [1.916, 3.555, 20.605], [1.874, 9.785, 16.788], [5.454, 8.746, 20.14], [10.727, 6.346, 18.742], [5.304, 7.362, 24.294], [1.83, 6.226, 20.751], [8.958, -0.045, 18.828], [3.55, 10.13, 22.547], [5.083, 0.961, 20.694], [7.37, 6.642, 18.5], [5.301, 5.994, 22.821], [1.73, 10.031, 18.738], [5.461, 4.886, 18.462], [0.582, 9.786, 12.271], [2.043, 1.812, 16.115], [0.988, 1.284, 11.607], [10.378, 1.775, 15.485], [8.708, 4.657, 14.717], [10.689, 1.048, 18.66], [4.364, 3.595, 15.674], [5.208, 3.413, 20.193], [5.476, 1.686, 17.589], [5.474, 4.06, 13.229], [9.127, 5.492, 16.75], [3.323, 0.979, 18.594], [2.56, 10.221, 15.089], [3.677, 2.254, 16.834], [4.488, 7.687, 16.536], [0.711, 10.438, 14.474], [8.599, 7.707, 16.428], [10.417, 9.008, 18.558]]}, "run_times": ["melt and quench of 2 cells with the learned potential PET-MAD, 64 runs (163 atoms): 2,686 to 6,185 s each on 4 vCPUs (AMD EPYC).", "r²SCAN relaxation, 128 runs (163 atoms): 104 to 767 s each on 16 vCPUs (AMD EPYC, Intel Xeon).", "HSE06 single point, 4 runs (163 atoms): 394 to 766 s each on 16 vCPUs (AMD EPYC, Intel Xeon)."]}